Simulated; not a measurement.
{"formula": "Ga4SnO7", "space_group": "Pmn2_1", "property": "spin–orbit splittings at the band edges", "method": {"name": "r²SCAN with spin–orbit coupling", "program": "dft", "known_error": "In our tests on 11 semiconductors with no atom heavier than tellurium, r²SCAN's split-off energies were typically 5% under the measured ones (in Carrier and Wei, arXiv:cond-mat/0403409), while its gaps are usually too narrow, and its spin splittings have had only one test against measurement (Sakano et al., arXiv:1205.3005)."}, "notes": ["The bands, and so the gap, were made self-consistent with spin–orbit coupling, with no atom moved.", "Coordinates of k are in the reciprocal axes of the conventional cell.", "The remaining notes are on the crystal's structure and ground state.", "The gap in r²SCAN is typically 20 to 30% too narrow, by our tests."], "values": {"r²SCAN_gap_without_the_coupling_eV": 3.13, "r²SCAN_gap_with_the_coupling_eV": 3.12, "valence_top_at": "zone-boundary point k = (0, 0.5, 0)", "conduction_bottom_at": "near k = (0.08, 0, 0)", "valence_spin_splitting_meV": 0, "valence_spin_splitting_coefficient_α_eV_Å": "under 0.05", "conduction_spin_splitting_meV": 16, "conduction_spin_splitting_coefficient_α_eV_Å": 0.2}, "structure": {"cell": {"a": 12.953, "b": 5.329, "c": 5.065}, "sites": [["Ga", "4b", 0.1195, 0.1704, 0], ["Ga", "4b", 0.2441, 0.681, 0.0185], ["Sn", "2a", 0, 0.6689, 0.3467], ["O", "2a", 0, 0.329, 0.1061], ["O", "4b", 0.1188, 0.8344, 0.0965], ["O", "4b", 0.1425, 0.1784, 0.651], ["O", "4b", 0.2253, 0.3591, 0.1608]], "relaxed_in": "r²SCAN", "starting_structure": "a calculated one from the Alexandria database"}, "ground_state": {"method": "r²SCAN", "program": "dft", "energy_above_hull_meV_per_atom": 95, "magnetic_order": "none"}, "notes_on_the_results": {"notes": ["Without the coupling, neither edge is a threefold level that lies clear of the other bands, so no split-off energy is given.", "Spins at the valence edge: the band's two branches lie within 1 meV of each other. Near the zone-boundary point k = (0, 0.5, 0) they have no splitting that is linear in k, or one with a coefficient under 0.05 eV Å.", "Spins at the conduction edge: the band's two branches lie 16 meV apart. The edge lies 0.040 Å⁻¹ from Γ, where time reversal makes them meet, and 4.6 meV lower than the band there. Near Γ they part by 2αk, with a linear coefficient α of 0.20 eV Å along [1 0 0] and next to nothing across it. The spins keep mostly to one axis, along [0 1 0]. Their component along it makes up 100% of their squared length, with each direction of k weighted by its splitting squared. By the same measure, Rashba's pattern makes up 49%."]}, "run_times": {"this_property": ["r²SCAN+SOC single point with band energies (24 atoms, 36 k-points, with a search for the band edges over many further k-points): 77 s on 16 vCPUs (AMD EPYC)."]}}